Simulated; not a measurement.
{"material": "amorphous Si₆₅Mg₃₅ oxynitride with 17% N", "family": "silicate glasses and oxynitrides", "design": {"base": "Si", "second": "Mg", "second_percent": 35, "third": null, "third_percent": 0, "fourth": null, "fourth_percent": 0, "nitrogen": 17}, "nominal_atomic_percent": {"Mg": 13.88, "N": 10.26, "O": 50.07, "Si": 25.79}, "method": "One cell of this glass, which learned potentials quenched from the melt and DFT then relaxed. One cell's values scatter about the glass's. Springs kept the hot anions from pairing. So fast a quench leaves more disorder than a real glass has, and the composition may really crystallise or unmix. VASP then calculated the cells in r²SCAN+rVV10 at one k-point, without spin. A cell counts as relaxed if no force is over 0.15 eV/Å. A learned potential proposes how the ions follow a strain or a field, and directions in which it slides are pinned. That can leave one cell's modulus a fifth too high. The moduli are Voigt's averages, an upper bound. Neighbours are counted within 1.32 times the cation's usual distance to its three nearest anions, and their means are over the cations. The mean bond length averages each kind of bond's median. The formation energy is from the elements' crystals and molecules, whose runs had their own cutoff and k-meshes, with no correction. The electrons' responses are plain r²SCAN's. The spectrum is of independent electrons on a finer mesh, with the empty bands raised by HSE06's shift. Tauc's line is fitted where α is 30,000 to 200,000 per cm, and no gap is given where it ends well below the cells' lowest transitions. The index is at 633 nm, from ε∞ in a finite field, with that spectrum's dispersion.", "check_against_measurements": {"summary": "Against measurements on dense films and bulk glasses of oxides and oxynitrides, this method's mean error, and its root-mean-square error in a change, were: density 1% low and 5% (45 cases); Young's modulus 18% low and 21% (29 cases); index 1% high and 3% (34 cases); dielectric constant κ 3% low and 37% (76 cases); Tauc gap 13% low and 23% (31 cases, and 1 with no value). Over amorphous materials of all sorts, they were 1% high and 2% for 50 bond lengths, and 1% high and 13% for 53 coordination numbers. No formation energy or thermal conductivity was compared.", "properties": {"density": {"bar": "met", "least_change_taken_as_resolved": "12%"}, "Young's modulus": {"bar": "missed, with an error in a change of 21% (23% among films), against a bar of 11% and 64% for predicting no change", "least_change_taken_as_resolved": "26%"}, "refractive index": {"bar": "missed, with an error in a change of 4.1% among films, against a bar of 3.5% and 19% for predicting no change", "least_change_taken_as_resolved": "7%"}, "dielectric constant κ": {"bar": "missed, with an error in a change of 37% (45% among films), against a bar of 15% and 90% for predicting no change", "least_change_taken_as_resolved": "57%"}, "Tauc gap": {"bar": "missed, with an error in a change of 23%, against a bar of 9% and 39% for predicting no change", "least_change_taken_as_resolved": "26%"}, "mean bond length": {"bar": "missed, with an error in a change of 2.7% among films, against a bar of 2% and 22% for predicting no change", "least_change_taken_as_resolved": "4%"}, "mean coordination number": {"bar": "missed, with an error in a change of 13% (15% among films), against a bar of 10% and 69% for predicting no change", "least_change_taken_as_resolved": "17%"}}}, "atoms_in_the_cell": {"Mg": 13, "N": 10, "O": 48, "Si": 25}, "density_g_per_cm3": 2.735, "youngs_modulus_gpa": 108.65, "mean_coordination": 4.263, "mean_bond_length_angstrom": 1.812, "formation_energy_ev_per_atom": -2.617, "bulk_modulus_gpa": 83.799, "shear_modulus_gpa": 42.312, "failures": [], "structure_from_the_learned_potential": {"cubic_cell_side_angstrom": 10.542, "positions_angstrom": {"Mg": [[3.813, 1.821, 9.654], [4.644, 10.115, 0.762], [6.929, 0.103, 5.965], [2.45, 5.286, 2.366], [8.478, 4.339, 6.465], [9.021, 7.689, 6.197], [7.897, 2.1, 9.005], [9.871, 9.509, 3.7], [0.605, 3.637, 9.351], [5.658, 3.05, 1.221], [7.615, 0.804, 2.223], [3.628, 9.321, 8.466], [4.758, 8.387, 5.867]], "N": [[10.529, 3.961, 6.657], [2.823, 8.147, 6.949], [1.835, 2.565, 5.705], [6.918, 6.132, 2.858], [0.979, 9.563, 2.468], [5.073, 3.965, 9.883], [0.255, 9.086, 5.643], [2.437, 5.473, 5.749], [8.851, 7.028, 8.257], [9.313, 5.753, 2.686]], "O": [[8.017, 6.973, 0.368], [7.815, 0.923, 4.362], [0.786, 4.427, 3.871], [2.554, 8.357, 4.385], [3.429, 1.477, 3.758], [8.867, 3.472, 4.326], [9.961, 1.154, 6.28], [4.107, 1.509, 1.115], [5.175, 0.192, 9.566], [9.748, 3.233, 1.913], [5.018, 7.127, 1.323], [3.221, 5.733, 8.392], [3.77, 9.585, 2.519], [6.131, 10.141, 2.141], [3.571, 8.502, 10.265], [0.144, 5.452, 9.879], [6.692, 2.697, 2.896], [8.581, 8.11, 4.066], [4.424, 1.843, 6.268], [6.36, 6.209, 8.927], [5.31, 10.21, 4.855], [4.966, 6.488, 5.861], [0.749, 1.916, 8.299], [7.063, 8.824, 9.378], [2.567, 0.015, 5.87], [2.459, 7.379, 1.947], [6.842, 2.966, 5.684], [0.083, 9.984, 8.189], [7.546, 3.9, 8.276], [2.574, 0.331, 9.044], [5.236, 4.203, 7.334], [7.488, 1.964, 0.531], [5.441, 8.085, 3.776], [7.133, 0.724, 7.957], [4.08, 5.931, 3.443], [4.545, 3.979, 4.873], [8.372, 5.973, 5.391], [3.297, 3.626, 2.191], [1.514, 1.631, 1.939], [3.083, 5.716, 0.337], [5.422, 9.351, 7.416], [0.379, 0.39, 0.015], [8.44, 9.525, 6.571], [9.482, 2.869, 9.895], [7.716, 4.444, 0.782], [9.507, 0.461, 2.26], [2.521, 3.418, 9.606], [0.82, 6.586, 7.56]], "Si": [[1.937, 9.025, 5.77], [3.044, 2.064, 2.267], [4.039, 5.511, 5.069], [2.427, 6.508, 7.187], [5.263, 3.22, 6.087], [8.273, 6.557, 3.883], [0.466, 2.314, 6.725], [2.345, 8.791, 2.833], [6.284, 10.041, 8.595], [8.667, 3.104, 0.693], [0.981, 0.458, 9.077], [10.262, 6.349, 8.683], [1.283, 4.213, 5.504], [5.232, 9.659, 3.37], [6.128, 4.595, 8.672], [3.525, 7.252, 0.676], [7.994, 5.856, 1.53], [3.089, 1.456, 5.34], [5.382, 6.77, 2.854], [0.467, 0.388, 1.656], [7.523, 2.49, 4.236], [9.82, 4.215, 3.203], [3.515, 4.681, 9.64], [9.939, 10.095, 6.697], [7.559, 7.263, 9.343]]}}, "structure_relaxed_by_dft": {"cubic_cell_side_angstrom": 10.535, "positions_angstrom": {"Mg": [[3.791, 1.805, 9.642], [4.638, 10.104, 0.752], [6.908, 0.099, 5.959], [2.444, 5.291, 2.352], [8.472, 4.331, 6.461], [9.009, 7.688, 6.197], [7.89, 2.107, 8.997], [9.855, 9.509, 3.7], [0.614, 3.627, 9.351], [5.645, 3.053, 1.225], [7.601, 0.806, 2.219], [3.63, 9.319, 8.455], [4.757, 8.38, 5.852]], "N": [[10.526, 3.959, 6.663], [2.831, 8.142, 6.943], [1.838, 2.559, 5.709], [6.917, 6.11, 2.859], [0.967, 9.547, 2.464], [5.087, 3.982, 9.896], [0.25, 9.076, 5.638], [2.442, 5.472, 5.757], [8.853, 7.044, 8.265], [9.316, 5.755, 2.692]], "O": [[8.01, 6.987, 0.382], [7.793, 0.926, 4.363], [0.794, 4.42, 3.878], [2.544, 8.337, 4.38], [3.431, 1.477, 3.753], [8.868, 3.469, 4.324], [9.95, 1.154, 6.276], [4.1, 1.501, 1.11], [5.157, 0.195, 9.543], [9.753, 3.238, 1.907], [5.02, 7.106, 1.313], [3.242, 5.736, 8.392], [3.762, 9.57, 2.507], [6.124, 10.133, 2.126], [3.579, 8.498, 10.253], [0.147, 5.44, 9.878], [6.688, 2.714, 2.893], [8.561, 8.111, 4.066], [4.429, 1.835, 6.269], [6.359, 6.221, 8.92], [5.293, 10.198, 4.848], [4.979, 6.484, 5.846], [0.743, 1.911, 8.3], [7.051, 8.829, 9.381], [2.569, 0.009, 5.865], [2.46, 7.369, 1.939], [6.841, 2.985, 5.683], [0.07, 9.974, 8.181], [7.549, 3.907, 8.267], [2.558, 0.315, 9.046], [5.231, 4.196, 7.344], [7.473, 1.97, 0.53], [5.44, 8.076, 3.763], [7.129, 0.735, 7.947], [4.073, 5.923, 3.436], [4.539, 3.973, 4.873], [8.378, 5.968, 5.397], [3.294, 3.63, 2.181], [1.508, 1.63, 1.942], [3.071, 5.706, 0.334], [5.433, 9.346, 7.394], [0.365, 0.384, 0.023], [8.42, 9.52, 6.561], [9.481, 2.858, 9.882], [7.733, 4.45, 0.771], [9.492, 0.48, 2.274], [2.528, 3.409, 9.591], [0.834, 6.582, 7.569]], "Si": [[1.932, 9.012, 5.769], [3.04, 2.064, 2.262], [4.037, 5.507, 5.064], [2.438, 6.506, 7.19], [5.259, 3.22, 6.091], [8.268, 6.552, 3.886], [0.464, 2.313, 6.725], [2.334, 8.777, 2.83], [6.282, 10.039, 8.583], [8.67, 3.1, 0.691], [0.963, 0.452, 9.076], [10.255, 6.339, 8.678], [1.288, 4.209, 5.512], [5.223, 9.649, 3.357], [6.133, 4.603, 8.676], [3.528, 7.24, 0.667], [8.003, 5.857, 1.533], [3.09, 1.453, 5.338], [5.383, 6.752, 2.849], [0.458, 0.386, 1.665], [7.517, 2.497, 4.235], [9.823, 4.215, 3.202], [3.526, 4.674, 9.635], [9.923, 10.085, 6.686], [7.559, 7.27, 9.347]]}}, "run_times": ["melt and quench on the learned potential PET-MAD-S 1.6 (with VASP's single points, to correct its pressure), 6 runs (96 to 101 atoms): 5,746 to 6,539 s each on 4 vCPUs (AMD EPYC).", "r²SCAN+rVV10 relaxation in VASP, 6 runs (96 to 101 atoms): 214 to 347 s each on 16 vCPUs (AMD EPYC).", "r²SCAN response to a field in VASP, 4 runs (96 to 101 atoms): 395 to 880 s each on 16 vCPUs (AMD EPYC).", "r²SCAN+rVV10 force constants in VASP, 4 runs (96 to 101 atoms): 366 to 532 s each on 16 vCPUs (AMD EPYC).", "r²SCAN+rVV10 elastic constants in VASP, with no result: 824 s on 16 vCPUs (AMD EPYC).", "HSE06 levels in VASP, 4 runs (96 to 101 atoms): 97 to 117 s each on 16 vCPUs (AMD EPYC).", "r²SCAN optical spectrum in VASP, 4 runs (96 to 101 atoms): 344 to 535 s each on 16 vCPUs (AMD EPYC).", "r²SCAN+rVV10 elastic constants in VASP, 5 runs (96 to 98 atoms): 511 to 577 s each on 16 vCPUs (AMD EPYC)."]}